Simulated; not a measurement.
{"formula": "GeS2", "space_group": "Fdd2", "property": "second-order optical susceptibility", "method": {"name": "r²SCAN perturbation theory to third order, for the electrons at low frequency with the ions held, on the structure from r²SCAN+rVV10", "program": "The DFT code, with our own scripts for the figures over directions", "known_error": "In our tests on 17 crystals with gaps over 1.5 eV in r²SCAN, a main entry was typically 15% from the one measured with infrared light and at worst 3 times it, in NaNO₂, and small entries were far rougher."}, "notes": ["The response has local fields but no excitons, and keeps r²SCAN's own gap, which is about 2.8 eV on its k-mesh, though a mesh can miss the band edges.", "d is half of χ⁽²⁾, in Voigt's notation with x, y and z along a, b and c. Symmetry, and Kleinman's at low frequency, gives the entries that aren't listed, and all change sign in the inverted crystal.", "A powder's d is Kurtz and Perry's root mean square over orientations, which ignores phase matching. The largest d is a size, without its sign.", "The remaining notes are on the crystal's structure and ground state.", "The gap in r²SCAN+rVV10 is typically 20 to 30% too narrow, by our tests."], "structure": {"cell": {"a": 11.76, "b": 22.523, "c": 6.891}, "sites": [["Ge", "8a", 0, 0, 0], ["Ge", "16b", 0.1241, 0.1124, 0.2663], ["S", "16b", 0.0498, 0.4258, 0.3033], ["S", "16b", 0.0597, 0.3717, 0.8171], ["S", "16b", 0.0908, 0.2712, 0.4115]], "relaxed_in": "r²SCAN+rVV10", "starting_structure": "a calculated one from the Materials Project"}, "values": {"powder_d_pm_per_V": 10.3, "largest_d_with_pump_and_harmonic_polarised_alike_pm_per_V": 17.5, "light_polarised_for_that_d": "at θ = 50° from z and φ = 0° from x", "d_pm_per_V": {"d31": 13.6, "d32": -7.74, "d33": 7.58}, "refractive_indices_for_light_polarised": {"along a": 2.235, "along b": 2.278, "along c": 2.081}, "miller_ratio_pm_per_V": 0.182}, "measured": ["Measured: refractive index 2.3 (orthorhombic, single crystal, greatest principal value, yellow light).", "Measured: refractive index 2.25 (orthorhombic, single crystal, least principal value, yellow light)."], "ground_state": {"method": "r²SCAN+rVV10", "program": "dft", "energy_above_hull_meV_per_atom": 7, "magnetic_order": "none"}, "notes_on_the_results": {"notes": ["Miller's ratio is the powder's d over the cube of the mean linear susceptibility. The run bounds its own numerical error at 0.23 pm/V in an entry of d.", "The remaining notes are on the crystal's structure and ground state.", "The crystal lies 7 meV per atom above another structure of this formula, a measured one (COD 1528803) in space group I-42d."]}, "run_times": {"this_property": ["r²SCAN DFPT Raman tensors and χ⁽²⁾ with their ground state (18 atoms, 20 k-points, 192-point k-mesh for the field's response in a reduced basis): 34 min on 16 vCPUs (AMD EPYC)."]}}